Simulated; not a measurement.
{"formula": "Ba2SrMoO6", "space_group": "P2_1/c", "property": "effective masses", "method": {"name": "r²SCAN without spin–orbit coupling or phonons, as the bare bands' conductivity masses, averaged over each edge's carriers at 300 K", "program": "The DFT code and BoltzTraP2 26.3.1", "known_error": "We have no test on bands as narrow as its holes', whose masses depend strongly on the functional, and whose real carriers often hop as small polarons, while in our tests the electrons' masses of 12 semiconductors were 8% off HSE06's."}, "notes": ["A carrier's mass is the harmonic mean over directions.", "The distance to the next band is the least at one k-point, among the states within 0.1 eV of the edge.", "Coordinates of k are in the reciprocal axes of the conventional cell.", "The remaining notes are on the crystal's structure and ground state.", "The gap in r²SCAN is typically 20 to 30% too narrow, by our tests."], "values": {"electron_mass_mₑ": 1.0, "electron_masses_by_direction_mₑ": {"along b": 0.86, "at 12° from a": 0.95, "at 12° from the normal to the ab plane": 1.4}, "electron_density_of_states_mass_mₑ": 1.5, "effective_density_of_conduction_states_at_300_K_per_cm3": 4.4e+19, "conduction_bottom_at": "Γ", "distance_to_the_next_conduction_band_eV": 0.0, "hole_mass_mₑ": 5.7, "hole_masses_by_direction_mₑ": {"at 14° from c": 3.2, "at 14° from the normal to the bc plane": 9.1, "along b": 9.4}, "hole_density_of_states_mass_mₑ": 7.6, "effective_density_of_valence_states_at_300_K_per_cm3": 5.3e+20, "valence_top_at": "zone-boundary point k = (0.5, 0, 0)", "distance_to_the_next_valence_band_eV": 0.0}, "structure": {"cell": {"a": 6.102, "b": 6.048, "c": 10.448, "beta": 125.04}, "sites": [["Ba", "4e", 0.2572, 0.0186, 0.7512], ["Sr", "2a", 0, 0, 0], ["Mo", "2d", 0.5, 0, 0.5], ["O", "4e", 0.2116, 0.0118, 0.2812], ["O", "4e", 0.298, 0.7023, 0.0367], ["O", "4e", 0.343, 0.2446, 0.5393]], "relaxed_in": "r²SCAN", "starting_structure": "a calculated one from the Alexandria database"}, "ground_state": {"method": "r²SCAN", "program": "dft", "energy_above_hull_meV_per_atom": 0, "magnetic_order": "none"}, "run_times": {"this_property": ["r²SCAN single point with band energies, 5 runs (20 atoms, 36 k-points): from 9 s (bands at 63 k-points) to 26 s (bands at 320 k-points) on 16 vCPUs (AMD EPYC), summing to 94 s.", "BoltzTraP2, band interpolation and Boltzmann transport (20 atoms, 14 bands, 580 irreducible k-points): 11 s on 4 vCPUs (AMD EPYC).", "Together these used 26 vCPU-minutes."]}}